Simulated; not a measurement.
{"formula": "RbNaOsCl6", "space_group": "C2", "property": "refractive index and optical absorption", "method": {"name": "r²SCAN+rVV10 by independent particles, moved to HSE06's gap, without excitons, local fields, phonons or spin–orbit coupling", "program": "dft", "known_error": "We have no test on magnets, and in our tests on 54 other crystals with direct gaps over 1.2 eV, it missed the refractive index measured below the gap by 3% on average."}, "notes": ["Spin–orbit coupling, which is left out, may change the gap and this spectrum.", "The onsets share the error of HSE06's gap. In our one test on a magnet of a 4d or 5d metal HSE06's gap was about 2 eV wider than the measured one, and in 44 magnetic insulators of 3d metals it missed by 0.7 eV on average.", "The remaining notes are on the crystal's structure and ground state.", "Without a U, the gap in r²SCAN+rVV10 of a compound with moments on an open d shell can be several times too narrow.", "The magnetic orders were compared without spin–orbit coupling, which is strong on Os, and can change which is lowest.", "r²SCAN+rVV10 can choose the wrong magnetic order, or give one to a crystal that really has none."], "caution": "Some of these results are doubtful; see the notes after them.", "values": {"refractive_index_at_long_wavelengths": 1.78, "electronic_permittivity": 3.18, "refractive_index_at_589_nm": 1.9, "refractive_index_at_589_nm_by_polarisation": {"at 25° from a": 1.85, "along b": 1.9, "at 26° from c": 1.93}, "birefringence_at_long_wavelengths": 0.029, "birefringence_at_589_nm": 0.085, "abbe_number": null, "onset_of_direct_absorption_at_1_per_μm_eV": 1.67, "onset_above_band_gap_eV": 0.01, "onset_of_direct_absorption_at_10_per_μm_eV": 2.84, "direct_absorption_at_589_nm_per_μm": 0.033, "efficiency_of_an_ideal_solar_cell_0.5_μm_thick_by_direct_absorption_percent": 10.3}, "structure": {"cell": {"a": 6.918, "b": 11.239, "c": 6.883, "beta": 91.54}, "sites": [["Rb", "2a", 0, 0, 0], ["Na", "2b", 0, 0.6831, 0.5], ["Os", "2b", 0, 0.3348, 0.5], ["Cl", "4c", 0.146, 0.484, 0.6888], ["Cl", "4c", 0.1576, 0.1915, 0.692], ["Cl", "4c", 0.2401, 0.8289, 0.7137]], "relaxed_in": "r²SCAN+rVV10", "starting_structure": "a calculated one from the Alexandria database"}, "ground_state": {"method": "r²SCAN+rVV10", "program": "dft", "energy_above_hull_meV_per_atom": 75, "magnetic_order": "antiferromagnetic"}, "notes_on_the_results": {"notes": ["Every transition is moved up by 1.17 eV, which makes the least direct gap 1.67 eV, as in HSE06. That is also its band gap, to within 0.02 eV.", "The transition across r²SCAN+rVV10's least direct gap is forbidden or nearly so: its Kane energy 2|p|²/m is under 0.01 eV. No transition at that point up to 3.0 eV higher has a mean Kane energy of 1 eV.", "Some polarisation reaches 1 per μm at 1.67 eV, but from 1.80 to 2.14 eV none does, and only at 2.22 eV do they all. The first polarisation lies at 17° from c and the last along b, 90° apart. In between, the strongest absorption falls back to 0.00 per μm, at 2.03 eV.", "Up to 9 eV, the mean ε₂, smoothed by 0.1 eV, has 5 peaks, of which the lowest in energy and the most prominent are 0.25 at 2.3 eV, 4.0 at 4.3 eV, 3.1 at 6.4 eV and 5.4 at 8.0 eV.", "Light of 589 nm lies above the direct gap, so the index there is the real part of a complex one, which we haven't tested and which can change fast with the wavelength. The mean index rises by 0.0624 from 656 to 486 nm, for an Abbe number of 14.4, which doesn't count, since the crystal absorbs at or near those wavelengths.", "Sunlight (AM1.5G) offers 23.9 mA/cm² above the band gap of 1.65 eV, of which a film 500 nm thick on a mirror, with no reflection at its front, absorbs 8.5. With only the radiative loss of a perfect absorber with that gap, a film's efficiency would be 10.3%. That is as uncertain as the absorption near the edge.", "The shift exceeds the gap that it corrects, so the strength of the absorption near the edge is uncertain. Where that absorption is strong, the index is uncertain too, even at long wavelengths. In a magnet one shift for all transitions is crude, and those within an ion's own shell, which colour many such crystals, are missing. If p, d or f levels of Os form a band edge, spin–orbit coupling mixes them, which can brighten a weak or forbidden transition, though not one that parity forbids, and can shrink the spread between polarisations.", "A weaker band lies below the main absorption, and the onset at 1 per μm may be either's.", "The remaining notes are on the crystal's structure and ground state.", "The crystal's relaxation began in space group P312 with 9 atoms in the primitive cell, and didn't keep that symmetry.", "By the formula's charges, its Os has four 5d electrons, and in an octahedron spin–orbit coupling usually leaves such an ion with no moment (J = 0). So the real crystal may well have no moments on Os, and no order of them. In our tests K₂OsBr₆ and Ba₂YIrO₆ kept their moments even with the coupling, though both are really non-magnetic (Warzanowski et al., doi:10.1103/PhysRevB.108.125120, 2023; and Hammerath et al., arXiv:1707.06027, 2017)."]}, "run_times": {"this_property": ["HSE06 single point with band energies (18 atoms, 18 k-points, bands at 5 k-points, spin-polarised): 1.9 min on 16 vCPUs (Intel Xeon).", "r²SCAN+rVV10 single point with independent-particle optics (18 atoms, 90 k-points, 180 bands, k·p interpolation between the k-points, spin-polarised): 3.1 min on 16 vCPUs (Intel Xeon).", "r²SCAN+rVV10 single point with independent-particle optics (18 atoms, 90 k-points, 1 k-point for the optics, 34 empty bands, spin-polarised): 1.7 min on 16 vCPUs (Intel Xeon).", "Together these used 1.8 vCPU-hours."]}}